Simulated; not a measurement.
{"material": "Im-3m Mo(111) on P6/mmm LaCu₂(0001)", "family": "joints between two conductors", "design": {"substrate": "LaCu2", "film": "Mo", "fit": 1}, "method": "One abrupt interface between two stoichiometric slabs in vacuum, at 0 K, with the film strained to the substrate. Indices are on the axes of each space group's standard setting. Each crystal was relaxed beforehand in r²SCAN+rVV10 in VASP. The learned potential PET-MAD ranked its faces and endings, and with D3 chose the arrangement, and but for magnetic metals and some other magnets set the film's thinning and inner displacements and each slab's far face, which DFT holds as they are. r²SCAN+rVV10 in our DFT code (PAW, 480 eV, dipole correction) relaxed up to 6 Å on each side of the interface, and the same atoms of each slab alone, for up to three pairs of endings. The values are those of the pair with the highest work of separation less the cost of its two cuts, which is the potential's less what the bare slabs gain in DFT.", "check_against_measurements": {"summary": "The works were compared with published values for 30 pairs. The 6 pairs of solid elements, whose values rest on estimated surface energies, were 0.27 J/m² off (root mean square), but the 24 of a metal on a carbide, nitride or boride, mostly measured as liquid drops and then raised by 28% (the median by which the solid metals' calculated surface energies exceed their liquids' measured surface tensions), were 1.3 J/m² too high on average, and their differences hardly beat predicting none (1.15 against 1.26 J/m²). The work functions of 41 faces, nearly all of elements, were 0.31 eV off, and 0.11 eV too low on average. Works between other compounds, and the distance, are unchecked. About a fifth of the library was added after this comparison: most of its magnets, ordered alloys and semimetals, every crystal of over 24 atoms, and those with Pr, Nd or a noble gas.", "properties": {"work of separation": {"bar": "missed, with an error in a change of 1.18 J/m², against a bar of 0.45 and 1.44 for predicting no change", "least_change_taken_as_resolved": "1.45 J/m²"}, "contact potential": {"bar": "missed, with an error in a change of 0.41 eV, against a bar of 0.30 and 0.82 for predicting no change", "least_change_taken_as_resolved": "0.45 eV"}}}, "warnings": ["Nothing tests how far the two crystals would react in time, or whether this interface could be grown. Other faces, endings or oxygen contents can give very different values."], "substrate": {"formula": "LaCu2", "space_group": "P6/mmm", "lattice_lengths_A": [4.283, 4.283, 3.848], "face": "(0001)", "cells_in_the_ending": 1, "outer_planes_before_relaxing": "Cu₂, La at 1.9 Å", "on_the_relaxed_bare_face": "each element's outermost atom lies at a depth of 0.0 Å for Cu and 1.8 Å for La", "bare_work_function_eV": 4.33}, "film": {"formula": "Mo", "space_group": "Im-3m", "lattice_lengths_A": [3.149, 3.149, 3.149], "face": "(111)", "cells_in_the_ending": 1, "outer_planes_before_relaxing": "Mo, Mo at 0.9 Å, Mo at 1.8 Å, Mo at 2.7 Å", "note": "The lattice lengths are the unstrained crystal's, and the bare levels the strained film's.", "bare_work_function_eV": 4.01}, "fit": "1 cell of Mo(111) on 1 of LaCu₂(0001), with [1-10] along [11-20], in 15.9 Å² and 22 atoms; the film is strained by −3.8% and −3.8% in the plane and +3.6% along its normal", "values": {"work_of_separation_J_per_m2": 4.32, "shortest_distance_across_A": 2.47, "contact_potential_eV": -0.31}, "standard_errors": {}, "definitions": {"work_of_separation_J_per_m2": "The energy to part the interface into two relaxed slabs, with the film still strained.", "shortest_distance_across_A": "The shortest distance between an atom of the substrate and one of the film.", "contact_potential_eV": "The film's work function less the substrate's, on the bare faces that join."}, "search": ["the learned potential PET-MAD, with D3's dispersion, relaxed 32 placings of 2 pairs of endings, and has a work of separation of 4.58 J/m² for this one", "LaCu₂ ends, before relaxing and in one cell of its face, in Cu₂, La at 1.9 Å"], "other_endings": ["in the same DFT with LaCu₂ ending in La, Cu₂ at 1.9 Å, which ranks 1.43 J/m² behind: contact potential +1.26 eV and work of separation 2.90 J/m², with a bare work function of 2.76 eV for LaCu₂ and Mo–La nearest across (its joined cell's furthest atom, of Mo, moved 0.17 Å)"], "bonding": "shortest distance across 2.47 Å (Mo–Cu, the film's atom first); contacts within 1.17 times their covalent radii and 0.7 Å of both atoms' shortest: Mo–Cu 69.2 per nm² at 2.47–3.10 Å, Mo–La 6.3 per nm² at 3.31 Å", "structure": {"cell_A": [[4.283, 0.0, 0.0], [-2.142, 3.709, 0.0], [0.0, 0.0, 35.84]], "symbols": "La Cu Cu La Cu Cu La Cu Cu Mo Mo Mo Mo Mo Mo Mo Mo Mo Mo Mo Mo Mo", "substrate_atoms": 9, "positions_from_the_learned_potential_A": [[2.14, 3.7, 7.13], [0.0, 2.47, 8.77], [2.15, 1.23, 8.77], [2.13, 3.7, 10.72], [-0.01, 2.48, 12.67], [2.14, 1.24, 12.56], [4.27, 0.01, 14.45], [-0.02, 2.49, 16.09], [2.13, 1.26, 16.77], [-0.01, 0.02, 28.71], [2.13, 1.25, 27.95], [-0.01, 2.49, 27.12], [4.27, 0.02, 26.12], [2.13, 1.25, 25.18], [-0.01, 2.49, 24.26], [4.27, 0.02, 23.28], [2.13, 1.26, 22.33], [-0.02, 2.49, 21.41], [4.27, 0.02, 20.42], [2.13, 1.26, 19.53], [-0.01, 2.49, 18.57], [4.27, 0.02, 17.71]], "relaxed_positions_A": [[2.14, 3.7, 7.13], [0.0, 2.47, 8.77], [2.15, 1.23, 8.77], [2.13, 3.7, 10.72], [-0.01, 2.47, 12.66], [2.15, 1.23, 12.58], [4.29, -0.01, 14.5], [0.0, 2.47, 16.18], [2.15, 1.24, 16.82], [-0.04, 0.03, 28.78], [2.11, 1.27, 28.02], [-0.04, 2.5, 27.19], [4.24, 0.03, 26.2], [2.1, 1.27, 25.25], [-0.04, 2.5, 24.33], [4.24, 0.03, 23.36], [2.12, 1.26, 22.42], [-0.03, 2.49, 21.46], [4.25, 0.02, 20.5], [2.13, 1.25, 19.62], [-0.03, 2.49, 18.65], [4.27, 0.01, 17.81]], "largest_force_eV_per_A": 0.023}, "run_times": ["structure search with the learned potential PET-MAD and D3 (22 atoms): 84 s on 16 vCPUs (AMD EPYC).", "r²SCAN+rVV10 relaxation of a slab in our DFT code (22 atoms): 121 s on 16 vCPUs (AMD EPYC).", "r²SCAN+rVV10 single point of a slab in our DFT code, 3 runs (9 to 22 atoms): 47 to 153 s each on 16 vCPUs (AMD EPYC).", "r²SCAN+rVV10 relaxation of a slab in our DFT code, 2 runs (9 atoms): 19 to 55 s each on 16 vCPUs (AMD EPYC).", "r²SCAN+rVV10 relaxation of a slab in our DFT code, 2 runs (13 to 22 atoms): 23 to 34 s each on 16 vCPUs (AMD EPYC).", "r²SCAN+rVV10 single point of a slab in our DFT code, 2 runs (13 to 22 atoms): 11 to 77 s each on 16 vCPUs (AMD EPYC)."]}